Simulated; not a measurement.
{"formula": "Mo4ZnGaC2", "space_group": "P-6m2", "property": "optical response and colour of a metal", "method": {"name": "r²SCAN", "program": "dft", "known_error": "In our tests on 21 metals, its reflectance near 633 nm missed the measured one by 4 percentage points in the median, but by 19 to 28 in copper, TiN and AuAl₂, and in an earlier test by 38 in VN."}, "notes": ["The spectrum is that of independent particles, without local fields or spin–orbit coupling. The free electrons' damping isn't calculated, but taken as 0.1 eV. The transitions between bands are smeared by 0.1 eV, and their lifetimes, which would smooth peaks and dips, are left out.", "A reflectance is a flat surface's at normal incidence, and the colour is that of its mirror reflection in daylight. They and ε are means over polarisations. The film is free-standing and has that mean ε, and the sunlight is AM1.5G. The sphere is far smaller than the wavelength, and a value for a range is a mean over photon energy. The dip is the lowest clear local minimum from 390 to 750 nm, and its place is only rough.", "The lowest plasmon is taken as the first energy at which ε₁ rises through zero with an ε₂ under 2, or under 5 if that zero is sharp. The strongest peak of energy loss can lie far higher. Over 8 eV ε₁ often grazes zero, so the plasmon can be many eV wide, and another zero could have counted. Its energy hasn't been tested against measurement."], "structure": {"cell": {"a": 3.041, "c": 13.181}, "sites": [["Mo", "2g", 0, 0, 0.341], ["Mo", "2h", "1/3", "2/3", 0.1637], ["Zn", "1a", 0, 0, 0], ["Ga", "1d", "1/3", "2/3", 0.5], ["C", "2i", "2/3", "1/3", 0.2507]], "relaxed_in": "r²SCAN", "starting_structure": "a calculated one from the Open Quantum Materials Database"}, "values": {"unscreened_plasma_energy_of_free_electrons_eV": 4.55, "least_unscreened_plasma_energy_over_polarisations_eV": 2.37, "polarisation_of_plasmon_and_onset": "across c", "lowest_plasmon_eV": 20.42, "interband_onset_eV": null, "reflectance_percent": {"450 nm": 46, "550 nm": 46, "633 nm": 51, "650 nm": 52}, "permittivity_at_633_nm": {"ε1": 2.7, "ε2": 16}, "dip_in_reflectance": {"wavelength_nm": 550, "reflectance_percent": 46}, "interband_ε2": {"0.5 eV": 24, "0.75 eV": 25, "1 eV": 31, "1.25 eV": 34, "1.5 eV": 28, "2 eV": 16, "3 eV": 18, "5 eV": 7.7}, "colour_CIELAB": {"L*": 74, "a*": 2, "b*": 0, "C*": 2}, "sunlight_absorbed_by_an_opaque_piece_percent": 45, "daylight_through_a_10_nm_film_percent": 28, "width_of_hyperbolic_range_eV": 0.0, "absorption_of_a_small_sphere_in_water_um2_per_um3": {"400 to 700 nm": 12, "700 to 1350 nm": 4.5}, "mean_interband_ε2_from_800_to_2500_nm": 29}, "ground_state": {"method": "r²SCAN", "program": "dft", "energy_above_hull_meV_per_atom": 90, "magnetic_order": "none"}, "notes_on_the_results": {"notes": ["The free electrons' plasma energy is 4.55 eV (5.3 across c and 2.4 along c). The plasmon is given for light polarised across c, where the crystal conducts best. That polarisation's ε₁ first rises through zero at 0.83 eV, but with an ε₂ of 34 that is too damped to count as a plasmon. The lowest zero that is sharp, or has little loss, is the plasmon at 20.42 eV.", "Up to 8 eV, the mean ε₂ of the transitions between bands has local peaks of 34 at 1.2 eV, 24 at 3.2 eV and 14 at 6.0 eV. For light polarised across c, the ε₂ of the transitions between bands is already over 1 at 0.3 eV, the lowest energy that is looked at, so no onset is given. A clear window, in which it stays under 1 just above the plasmon, is looked for only where the plasmon lies under 5 eV.", "At 633 nm, by axis, ε is −2.1 + 16i across c and 12 + 17i along c. Depending on the polarisation, it reflects 53% across c and 45% along c, a contrast of 8 points.", "Between 0.5 and 5 eV, a small sphere of it in water absorbs with its most prominent peak at 4.96 eV, where its cross-section for each volume is 52 μm² per μm³ and ε is −0.71 + 7.9i for the polarisation that absorbs most. The sphere's plasmon needs ε₁ near −3.5 and a small ε₂.", "From 4.03 eV to 5.02 eV, ε₁ is negative for one polarisation and positive for another, and that is the widest of several such stretches. But to count as hyperbolic it has to be larger in size than ε₂ in both, and no such range is 0.05 eV wide. Within that stretch it comes nearest at 4.76 eV, where ε is −2.0 + 9.8i across c and 2.5 + 9.7i along c."]}, "run_times": {"this_property": ["r²SCAN single point with independent-particle optics (8 atoms, 784 k-points, 102 bands, k·p interpolation between the k-points): 78 s on 4 vCPUs (AMD EPYC)."]}}